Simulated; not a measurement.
{"formula": "Y10RuAl3", "space_group": "P6_3/mmc", "property": "relaxed structure and formation energy", "method": {"name": "r²SCAN", "program": "dft", "known_error": "On alloys and other crystals with few anions or none in our tests, it missed measured formation enthalpies by 0.05 eV per atom and volumes by 1.5% on average. Its competing phases and elements may have used one too. Put on one zero, their energies agreed within 0.13 meV per atom in nine of ten, but about one magnetic run in fifty ended in another state."}, "notes": ["A learned potential took the relaxation's first steps, and DFT finished it. No distortion of lower symmetry was looked for, except any that an order of spins or orbitals brings, so the crystal may be unstable against one.", "The hull is built from a list of measured and predicted phases of these elements, in the same method. Most of those were relaxed by a learned potential and then loosely by DFT, which in a few left the potential's cell as it was.", "In our tests the cohesive energies of 22 transition metals missed by 0.4 eV per atom on average, and a compound carries its elements' errors in proportion.", "The states at the Fermi level are averaged over about 0.1 eV.", "A label such as Y1 counts that element's sites, in the structure's order.", "The formation energy is relative to hcp Y (ferromagnetic in r²SCAN, unlike the real metal; the moments lower it by about 40 meV per atom), hcp Ru and fcc Al.", "Our list of phases has no other structure of this formula, so none was compared."], "structure": {"cell": {"a": 9.61, "c": 9.619}, "sites": [["Y", "2a", 0, 0, 0], ["Y", "6h", 0.5406, 0.0812, 0.25], ["Y", "12k", 0.2081, 0.4162, 0.0604], ["Ru", "2c", "1/3", "2/3", 0.25], ["Al", "6h", 0.8873, 0.7746, 0.25]], "relaxed_in": "r²SCAN", "before_relaxation": {"source": "a measured one from the Crystallography Open Database", "space_group": "P6_3/mmc", "cell": {"a": 9.589, "c": 9.594}, "sites": [["Y", "2a", 0, 0, 0], ["Y", "6h", 0.5405, 0.081, 0.25], ["Y", "12k", 0.2078, 0.4156, 0.0591], ["Ru", "2c", "1/3", "2/3", 0.25], ["Al", "6h", 0.8871, 0.7742, 0.25]]}}, "values": {"formation_energy_eV_per_atom": -0.309, "energy_above_hull_meV_per_atom": 0, "cohesive_energy_eV_per_atom": 4.47, "band_gap_eV": 0.0, "states_at_fermi_level_per_eV_per_atom": 0.76, "unenhanced_sommerfeld_coefficient_mJ_per_K2_per_mol_of_atoms": 1.79, "density_g_per_cm3": 4.62, "volume_Å3_per_atom": 27.48, "magnetic_order": "none", "dimensions_of_bonding": 3, "is_polar": false, "nearest_neighbours_Å": {"Y–Ru": 2.77, "Y–Al": 3.05}, "neighbours": {"Y1": "6 Al at 3.05 Å and 6 Y at 3.51 Å [icosahedron]", "Y2": "2 Al at 3.19 Å, 1 Ru at 3.45 Å and 10 Y (4 at 3.52, 2 at 3.63 and 4 at 3.65 Å)", "Y3": "1 Ru at 2.77 Å, 3 Al (1 at 3.38 and 2 at 3.51 Å) and 10 Y at 3.51 to 3.65 Å", "Ru": "9 Y (6 at 2.77 and 3 at 3.45 Å)", "Al": "10 Y at 3.05 to 3.51 Å and 2 Al at 3.25 Å [icosahedron]"}, "lowest_mixture_of_other_formulas": [{"formula": "Y8RuAl3", "space_group": "P6_3mc", "share_of_atoms": 0.857, "formation_energy_eV_per_atom": -0.352, "structure_is_by_analogy": true}, {"formula": "Y", "share_of_atoms": 0.143}], "energy_above_that_mixture_meV_per_atom": -7}, "measured": ["Measured at 293 K: a = 9.589 Å and c = 9.594 Å (Benndorf et al., Dalton Transactions, 2016; COD 7041572). The relaxed volume is 0.7% larger. In the measured cell, the relaxed fractional coordinates put every atom within 0.02 Å of its measured place.", "Measured: volume 27.28 Å³/atom (293 K, diffraction)."], "notes_on_the_results": {"notes": ["The relaxed crystal is itself among the listed phases, and the Materials Project or the COD lists a sample in its space group.", "No lower state came from starting with parallel or opposed spins."]}, "run_times": {"relaxation_and_ground_state": ["The learned potential PET-MAD, first guess at the structure, which DFT may not use (28 atoms): 16 s on 4 vCPUs (AMD EPYC).", "r²SCAN single point, 2 runs (28 atoms): 28 s (4×4×4 k-mesh, light settings) and 63 s (3×3×3 k-mesh, spin-polarised) on 4 vCPUs (AMD EPYC).", "r²SCAN single point, 11 runs: from 15 s (28 atoms, 5×5×5 k-mesh) to 2.9 min (56 atoms, 32 k-points, spin-polarised, light settings) on 16 vCPUs (AMD EPYC), summing to 13 min.", "r²SCAN relaxation (28 atoms, 4×4×4 k-mesh, 5 steps): 24 s on 16 vCPUs (AMD EPYC).", "r²SCAN single point with band energies (28 atoms, 4×4×4 k-mesh, bands at 56 k-points): 32 s on 16 vCPUs (AMD EPYC).", "Together these used 3.7 vCPU-hours."]}}